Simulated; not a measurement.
{"formula": "K3Ag2PbF9", "space_group": "P-3m1", "property": "relaxed structure and formation energy", "method": {"name": "r²SCAN", "program": "dft", "known_error": "On oxides and halides in our tests, it missed measured formation enthalpies by 0.07 eV per atom and volumes by 1% on average. Its competing phases and elements may have used any of our builds. Put on one zero, their energies agreed within 0.13 meV per atom in nine of ten, but about one magnetic run in fifty ended in another state."}, "notes": ["A learned potential took the relaxation's first steps, and DFT finished it. No distortion of lower symmetry was looked for, except any that an order of spins or orbitals brings, so the crystal may be unstable against one.", "The values with spin–orbit coupling rest on a further run, with no atom moved and the spins started along c. All the others leave it out. In our tests on four compounds of Pb, formation energies lay 0.12 eV per atom below measured enthalpies on average without the coupling, and 0.03 below with it.", "The hull is built from a list of measured and predicted phases of these elements, in the same method. Most of those were relaxed by a learned potential and then loosely by DFT, which in a few left the potential's cell as it was.", "In our tests the cohesive energies of 22 transition metals missed by 0.4 eV per atom on average, and a compound carries its elements' errors in proportion.", "Without spin–orbit coupling, which lowers free atoms of Tl, Pb, Bi and Po, the cohesive energy is too high.", "A label such as K1 counts that element's sites, in the structure's order.", "The formation energy is relative to bcc K, fcc Ag, fcc Pb and F₂ molecules.", "Our list of phases has no other structure of this formula, so none was compared.", "Without a U, r²SCAN can turn an insulating oxide or halide with moments into a metal.", "r²SCAN can give a metal moments that are too large, or that the real one lacks, and can choose the wrong order."], "caution": "Some of these results are doubtful; see the notes after them.", "structure": {"cell": {"a": 6.222, "c": 8.007}, "sites": [["K", "1a", 0, 0, 0], ["K", "2d", "1/3", "2/3", 0.2573], ["Ag", "2d", "1/3", "2/3", 0.8316], ["Pb", "1b", 0, 0, 0.5], ["F", "3e", 0.5, 0, 0], ["F", "6i", 0.1614, 0.8386, 0.6732]], "relaxed_in": "r²SCAN", "before_relaxation": {"source": "a calculated one from the Alexandria database", "space_group": "P-3m1", "cell": {"a": 6.342, "c": 8.091}, "sites": [["K", "1a", 0, 0, 0], ["K", "2d", "1/3", "2/3", 0.2615], ["Ag", "2d", "1/3", "2/3", 0.832], ["Pb", "1b", 0, 0, 0.5], ["F", "3e", 0.5, 0, 0], ["F", "6i", 0.1621, 0.8379, 0.6735]]}}, "values": {"formation_energy_eV_per_atom": -2.226, "energy_above_hull_meV_per_atom": 66, "cohesive_energy_eV_per_atom": 3.49, "band_gap_eV": 0.0, "states_at_fermi_level_per_eV_per_atom": 0.28, "unenhanced_sommerfeld_coefficient_mJ_per_K2_per_mol_of_atoms": 0.66, "density_g_per_cm3": 4.4, "volume_Å3_per_atom": 17.9, "magnetic_order": "antiferromagnetic", "kind_of_order_is_decided_in_this_method": false, "net_moment_μB_per_formula_unit": 0.0, "formation_energy_with_spin_orbit_eV_per_atom": -2.204, "band_gap_with_spin_orbit_eV": 0.0, "states_at_fermi_level_with_spin_orbit_per_eV_per_atom": 0.28, "dimensions_of_bonding": 3, "is_polar": false, "nearest_neighbours_Å": {"Pb–F": 2.22, "Ag–F": 2.25, "K–F": 2.73}, "neighbours": {"K1": "12 F (6 at 3.11 and 6 at 3.14 Å) [KF₁₂ cuboctahedron]", "K2": "9 F (3 at 2.73 and 6 at 3.16 Å)", "Ag": "6 F at 2.25 Å [AgF₆ octahedron]", "Pb": "6 F at 2.22 Å [PbF₆ octahedron, angles 85 to 95°]", "F1": "2 Ag at 2.25 Å (180° apart) and 4 K (2 at 2.73 and 2 at 3.11 Å)", "F2": "1 Pb at 2.22 Å, 1 Ag at 2.25 Å (Pb–F–Ag 176°) and 3 K (1 at 3.14 and 2 at 3.16 Å)"}, "shortest_distances_of_other_pairs_Å": {"K–Ag": 3.41}, "lowest_mixture_of_other_formulas": [{"formula": "K3PbF7", "space_group": "I4_1/a", "share_of_atoms": 0.733, "formation_energy_eV_per_atom": -2.704, "structure_is_by_analogy": true}, {"formula": "AgF", "space_group": "P6_3/mmc", "share_of_atoms": 0.267, "formation_energy_eV_per_atom": -1.159, "structure_is_from": "our own calculations"}], "energy_above_that_mixture_meV_per_atom": 66}, "notes_on_the_results": {"notes": ["The states at the Fermi level are averaged over about 0.1 eV. Its bands overlap so little that this average may be what gives it most of them, so they and the Sommerfeld coefficient are only rough.", "Through its 6 F, Ag shares corners with 3 Ag (Ag–F–Ag 180°) and 3 Pb. Through its 6 F, Pb shares corners with 6 Ag. That count leaves out K.", "The AgF in the mixture lies 20 meV per atom below a measured form, which is in space group Fm-3m (COD 9008598).", "The magnetic order is undecided, since the lowest states are too close to rank with confidence.", "It has no gap, as the valence and conduction bands overlap, by at least 0.04 eV.", "With spin–orbit coupling it has no gap, as the valence and conduction bands overlap by at least 0.04 eV. Without it there is none, as they overlap by at least 0.04 eV. The two overlaps come from different k-points, so a change in them needn't all be the coupling's."]}, "run_times": {"relaxation_and_ground_state": ["The learned potential PET-MAD, first guess at the structure, which DFT may not use (15 atoms): 20 s on 4 vCPUs (AMD EPYC).", "r²SCAN single point, 5 runs (15 atoms): from 10 s (100 k-points, light settings) to 31 s (100 k-points, spin-polarised, light settings) on 4 vCPUs (Intel Xeon), summing to 1.7 min.", "r²SCAN single point, 11 runs (spin-polarised): from 5 s (30 atoms, 50 k-points, light settings) to 36 s (30 atoms, 72 k-points, light settings) on 16 vCPUs, summing to 3.2 min.", "r²SCAN relaxation, 2 runs (15 atoms, 144 k-points, spin-polarised, 6 steps): 12 to 24 s each on 16 vCPUs.", "r²SCAN single point with band energies, 2 runs (30 atoms, 192 k-points, spin-polarised): 25 s (bands at 30 k-points) and 67 s (bands at 54 k-points) on 16 vCPUs (Intel Xeon).", "r²SCAN single point with density of states (30 atoms, 50 k-points, 400-point k-mesh for the density of states, spin-polarised): 34 s on 16 vCPUs (Intel Xeon).", "r²SCAN+SOC single point with density of states (30 atoms, 50 k-points, 400-point k-mesh for the density of states): 51 s on 16 vCPUs (AMD EPYC).", "r²SCAN+SOC single point with band energies (30 atoms, 50 k-points, bands at 11 k-points): 1.7 min on 16 vCPUs (Intel Xeon).", "Together these used 2.4 vCPU-hours."]}}